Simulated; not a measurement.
{"formula": "Pd9Bi2Te", "space_group": "P4/mmm", "property": "Bader charges", "method": {"name": "r²SCAN, with Bader's analysis of the density", "program": "our DFT code", "known_error": "In our tests on over 100 crystals, our DFT code's and VASP's mean charges of an element differed by 0.01 e in the median, and by about 0.3 e at most, in perchlorates, where our DFT code's match a calculation with all the electrons."}, "notes": ["Sites are numbered by element in the order of the structure's list, and are given only where an element's atoms differ by 0.05 e or more.", "A Bader charge is not an oxidation state: in a salt it's usually smaller, and in an alloy it also counts how the atoms share the space.", "Our own script averages the atoms' charges, and gives any maximum of the density on a bond between two like atoms of a non-metal or metalloid to those atoms.", "Electrons between the atoms, as in an electride, count as an atom's unless the density has a maximum there.", "The values leave out spin–orbit coupling."], "structure": {"cell": {"a": 4.075, "c": 12.384}, "sites": [["Pd", "1a", 0, 0, 0], ["Pd", "2e", 0, 0.5, 0.5], ["Pd", "2g", 0, 0, 0.3358], ["Pd", "4i", 0, 0.5, 0.1672], ["Bi", "2h", 0.5, 0.5, 0.3299], ["Te", "1c", 0.5, 0.5, 0]], "relaxed_in": "r²SCAN", "starting_structure": "a calculated one from the Alexandria database"}, "values": {"mean_charges_e": {"Pd": -0.17, "Bi": 0.68, "Te": 0.2}, "charges_of_unlike_sites_e": {"Pd1": -0.09, "Pd2": -0.2, "Pd3": -0.22, "Pd4": -0.16}, "mean_basin_volumes_Å3": {"Pd": 16.5, "Bi": 18.7, "Te": 20.1}}, "ground_state": {"method": "r²SCAN", "program": "our DFT code", "energy_above_hull_meV_per_atom": 65, "magnetic_order": "none"}, "run_times": {"this_property": ["Our DFT code, r²SCAN single point with Bader charges (12 atoms, 432 k-points): 66 s on 4 vCPUs (Intel Xeon)."]}}